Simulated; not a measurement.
{"step": "SiFCH3* → SiCH3* + F*", "face": "CoSi₂(110)", "about": "Part of a network of reactions for the thermal atomic layer deposition of CoSi2 on itself. The slab was cut from the crystal at rev-vdW-DF2's lattice (a = 5.349 Å), and is 7.6 Å thick, with its lowest 60% of atoms held and Co and Si outermost. In rev-vdW-DF2 its surface energy is 16% above that of the lowest face that was tried, (111), at chemical potentials midway between those of the film's equilibria with its two neighbouring solids. In rev-vdW-DF2's tests of this slab with Cl, CO and an adatom, a finer k-mesh than the energies' moved an energy of adsorption by up to 0.03 eV (1.8%), a wider cell (where the site was the same) by 0.02 eV (1.3%), and more held layers by 0.03 eV (1.8%), where the percentages are of those energies' mean size.", "method": "Plane-wave PAW DFT in our DFT code. rev-vdW-DF2 made the structures and vibrations, from starts that learned potentials proposed, and r²SCAN+rVV10, optB88-vdW and RPBE are single points on those structures. optB88-vdW is close kin to rev-vdW-DF2, so their agreement shows little, and RPBE has no dispersion, so it binds large fragments too weakly. A star marks what is adsorbed. Each fragment is alone in its cell on a clean face, where a film that grows is crowded and rough. Energies are electronic, with no zero-point energy unless they say so. The slab is Co30Si60, with its lowest 54 atoms held, in a cell of 1.21 nm² by 25 Å, with a dipole correction. Its k-mesh is 2×2 shifted for structures and 3×3 shifted for energies, which are extrapolated from a Gaussian smearing of 0.2 eV. Each energy had a search for lower electronic states. rev-vdW-DF2's also tested for a magnet, and the other methods have spin only where it found one. Wavenumbers are with the slab held still, so by the reduced mass the stretch of a bond to one of its atoms is too low, by up to about half where that atom is much the lighter. Reactants and products are each at their lowest found, and apart, from runs that aren't among those timed here. Atoms count as bonded within 1.22 times the sum of their covalent radii plus 0.1 Å, and hollows of different stacking aren't told apart.", "search": "The learned potential PET-MAD began 18 scans and 40 guesses with the bonds half made, and refined the lowest, which it also tried at 24 other places. Another learned potential climbed from 32 copies of the lowest tops. DFT tried 4 of the lowest paths, and a lower one may exist. Moves between sites and conformers are taken to be faster than the step. One calculator jumped between all these structures, which is the likely cause of any warning on its trajectory's energy.", "known_errors": ["Against 15 barriers of small molecules on Ru, Rh, Ir and NiAl, derived from measurements (three are those of functionals that match molecular beams, one of them RPBE), the mean absolute error was 0.41 eV (46% of the mean size) in rev-vdW-DF2, 0.50 (55%) in r²SCAN+rVV10, 0.35 (39%) in optB88-vdW and 0.16 (18%) in RPBE. On average rev-vdW-DF2 put the 7 from the gas 0.56 eV (77%) too low, the 5 splittings on the surface 0.29 eV (31%) too low and the 3 recombinations 0.28 eV (22%) too high. In rev-vdW-DF2, 29 differences between them of over 0.2 eV (0.87 on average) were 58% off, and 86% had the right sign. So rev-vdW-DF2 missed our pass mark (0.2 eV and 25%, with differences under 50% off and 85% right in sign). RPBE met it. Trends between faces are barely tested. No measured case had a halogen, a precursor or a large ligand, or was on Mo or a silicide.", "A random 162 steps were searched again on PET-MAD alone, about three times as hard and from another seed. In rev-vdW-DF2 its top was over 0.1 eV lower (about 14% of a typical barrier) in 24, and that much higher in 11. Only 10 of the lower ones were converged saddles that lead to the products, and those were at most 0.5 eV lower.", "As a test of the program alone, VASP made r²SCAN+rVV10 single points on the same structures for 1099 steps of smaller fragments without spin. Its barriers differed from our DFT code's by a mean 0.004 eV (0.6% of their mean size), and by at most 0.03."], "outcome": "The top is a saddle that was converged on DFT's forces, with a negative curvature along its mode. DFT relaxations from its two sides gave the structures before and after it. Those could stop at 0.05 eV/Å, so either may be a shelf and no true minimum.", "top_above_the_reactants_eV": {"rev-vdW-DF2": 0.61, "r²SCAN+rVV10": 0.67, "optB88-vdW": 0.65, "RPBE": 0.64, "range": "0.06 eV, 9% of their mean size (0.06 eV without RPBE)"}, "reaction_energy_eV": {"rev-vdW-DF2": -0.19, "r²SCAN+rVV10": -0.34, "optB88-vdW": -0.07, "RPBE": -0.23, "range": "0.27 eV, 130% of their mean size (0.27 eV without RPBE)", "signs": "agree"}, "rates": {"about": "By transition-state theory, at kT/h over the highest in free energy of the top and the two sides, with no tunnelling, diffusion or count of equivalent paths. Where two fragments meet, a constant is per site, and is to be multiplied by both coverages. The adsorbate's atoms vibrate harmonically on a rigid slab, with imaginary modes and those under 50 cm⁻¹ raised to that, which understates the entropy of what is loosely bound.", "°C": [200, 300, 400], "forward": {"rev-vdW-DF2_zero_point_change_to_the_top_eV": -0.03, "rev-vdW-DF2_prefactor_over_the_top_at_300_°C_per_s": "2.0e+12", "log10_rate_constant_per_s": {"rev-vdW-DF2": [6.1, 7.3, 8.0], "r²SCAN+rVV10": [5.5, 6.7, 7.6], "optB88-vdW": [5.7, 6.9, 7.7], "RPBE": [5.8, 6.9, 7.8], "range": [0.6, 0.6, 0.4], "range_without_RPBE": [0.6, 0.6, 0.4]}}, "backward": {"rev-vdW-DF2_zero_point_change_to_the_top_eV": -0.01, "rev-vdW-DF2_prefactor_over_the_top_at_300_°C_per_s": "1.1e+12", "log10_rate_constant_per_s": {"rev-vdW-DF2": [3.6, 5.1, 6.1], "r²SCAN+rVV10": [1.4, 3.2, 4.5], "optB88-vdW": [4.5, 5.8, 6.8], "RPBE": [2.9, 4.5, 5.6], "range": [3.1, 2.6, 2.3], "range_without_RPBE": [3.1, 2.6, 2.3]}}}, "in_rev-vdW-DF2": {"apart": {"SiFCH3*": "Si to 1 Co and 1 Si", "SiCH3*": "Si to 2 Co and 4 Si", "F*": "F to 1 Si"}, "along_the_path": {"before": {"eV_against_the_top_on_the_structures_mesh": -0.62, "parting_Si5–F6_Å": 1.63, "bonded": "Si to 1 Co and 1 Si"}, "top": {"eV_against_the_top_on_the_structures_mesh": 0.0, "parting_Si5–F6_Å": 1.97, "bonded": "Si to 1 Co and 3 Si; F to 1 Si"}, "after": {"eV_against_the_top_on_the_structures_mesh": -0.17, "parting_Si5–F6_Å": 2.88, "bonded": "Si to 1 Co and 3 Si; F to 1 Si"}}, "at_the_top": {"bonds_to_the_slab_Å": {"Si5–Co(s)": [2.35], "Si5–Si(s)": [2.48, 2.55, 2.89], "F6–Si(s)": [1.89]}, "own_bonds_Å": {"C1–H2": 1.1, "C1–H3": 1.1, "C1–H4": 1.1, "C1–Si5": 1.87, "Si5–F6": 1.97}, "bader_charge_e": -0.31, "bader_charges_e": {"C1": -0.72, "H2": 0.04, "H3": 0.04, "H4": 0.04, "Si5": 1.2, "F6": -0.9}, "work_function_eV": {"clean": 5.09, "with_it": 4.68}, "d_band_centre_of_the_bonded_atoms_when_clean_eV": -1.17, "largest_move_of_a_slab_atom_Å": 0.33, "wavenumbers_cm-1": "113i 99 127 145 163 167 210 228 354 688 744 764 1224 1392 1395 2942 3028 3033", "structure_Å": "C1 0.00 0.00 3.26; H2 0.73 -0.68 3.72; H3 -0.99 -0.21 3.69; H4 0.29 1.03 3.50; Si5 -0.02 -0.22 1.41; F6 -0.62 -2.09 1.53; Co(s) 1.91 0.17 0.11; Si(s) -2.02 0.70 0.13; Si(s) 0.24 1.73 -0.11; Si(s) 1.63 -2.02 -0.14; Si(s) -1.21 -2.90 -0.07"}}, "run_times": ["a search for a fragment's poses with the learned potential PET-MAD (96 atoms): 809 s on 16 vCPUs (AMD EPYC).", "a search for a step's saddles with the learned potential PET-MAD (96 atoms): 1,861 s on 16 vCPUs (Intel Xeon).", "rev-vdW-DF2 search for a saddle and its ends in our DFT code, with the learned potential PET-MAD choosing the steps, 2 runs (96 atoms): 447 to 955 s each on 16 vCPUs (AMD EPYC).", "rev-vdW-DF2 relaxation of a slab in our DFT code (90 atoms): 25 s on 16 vCPUs (AMD EPYC).", "rev-vdW-DF2 single point on a slab in our DFT code, with a search for lower electronic states, 3 runs (90 to 96 atoms): 59 to 470 s each on 16 vCPUs (AMD EPYC, Intel Xeon).", "r²SCAN+rVV10 single point on a slab in our DFT code, with a search for lower electronic states, 2 runs (90 to 96 atoms): 132 to 257 s each on 16 vCPUs (AMD EPYC, Intel Xeon).", "optB88-vdW single point on a slab in our DFT code, with a search for lower electronic states, 2 runs (90 to 96 atoms): 102 to 154 s each on 16 vCPUs (Intel Xeon).", "RPBE single point on a slab in our DFT code, with a search for lower electronic states, 2 runs (90 to 96 atoms): 38 to 47 s each on 16 vCPUs (AMD EPYC, Intel Xeon).", "searches for saddles and their ends with a learned potential, and not DFT (96 atoms): 17 s on one shared H100.", "rev-vdW-DF2 force constants of an adsorbate by finite differences in our DFT code (96 atoms): 923 s on 16 vCPUs (Intel Xeon)."]}